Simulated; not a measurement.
{"formula": "NiFeGaO4", "space_group": "Imma", "property": "effective masses", "method": {"name": "r²SCAN+U without spin–orbit coupling or phonons, as the bare bands' conductivity masses, averaged over each edge's carriers at 300 K", "program": "The DFT code and BoltzTraP2 26.3.1"}, "notes": ["A carrier's mass is the harmonic mean over directions.", "The distance to the next band is the least at one k-point, among the states within 0.1 eV of the edge.", "A density-of-states mass is that of one band with both spins which would hold as many carriers.", "The moments are held in their order, which a real crystal may have lost at 300 K. Another order, even of nearly the same energy, can halve or double a heavy mass.", "These masses can depend strongly on the U, and with the same U two codes differed by a quarter in one of our tests. Real carriers in such a crystal may hop as small polarons, which are left out.", "Coordinates of k are in the reciprocal axes of the conventional cell.", "The remaining notes are on the crystal's structure and ground state.", "In our tests on oxides, the gap in r²SCAN with a U missed measured ones by 0.5 eV on average, and was about as often too wide as too narrow.", "r²SCAN+U can choose the wrong magnetic order, or give one to a crystal that really has none."], "caution": "Some of these results are doubtful; see the notes after them.", "structure": {"cell": {"a": 5.858, "b": 5.9, "c": 8.32}, "sites": [["Ni", "4c", 0.25, 0.25, 0.25], ["Fe", "4e", 0, 0.25, 0.6309], ["Ga", "4a", 0, 0, 0], ["O", "8h", 0, 0.009, 0.2369], ["O", "8i", 0.231, 0.25, 0.0034]], "relaxed_in": "r²SCAN+U (U = 2.4 eV on Ni and 2.5 eV on Fe)", "starting_structure": "a calculated one from the Materials Project"}, "values": {"electron_mass_mₑ": 6.7, "electron_masses_by_direction_mₑ": {"along a": 4.8, "along c": 7.1, "along b": 11}, "electron_density_of_states_mass_mₑ": 7.7, "effective_density_of_conduction_states_at_300_K_per_cm3": 5.3e+20, "conduction_bottom_at": "near k = (0.68, 0, 0.01)", "distance_to_the_next_conduction_band_of_its_spin_eV": 0.0, "distance_to_the_conduction_bottom_of_the_other_spin_eV": 0.82, "hole_mass_mₑ": 1.7, "hole_masses_by_direction_mₑ": {"along c": 1.3, "along a": 1.3, "along b": 3.5}, "hole_density_of_states_mass_mₑ": 1.2, "effective_density_of_valence_states_at_300_K_per_cm3": 3.2e+19, "valence_top_at": "Γ", "distance_to_the_next_valence_band_of_its_spin_eV": 0.05, "distance_to_the_valence_top_of_the_other_spin_eV": 0.74}, "ground_state": {"method": "r²SCAN+U", "program": "dft", "energy_above_hull_meV_per_atom": 18, "magnetic_order": "ferrimagnetic"}, "notes_on_the_results": {"on_the_method": {"known_error": "We have no test on magnets or on bands as narrow as its electrons', whose masses depend strongly on the functional and the U, and whose real carriers often hop as small polarons."}}, "run_times": {"this_property": ["r²SCAN+U single point with band energies, 6 runs (14 atoms, 300 k-points, spin-polarised): from 8 s (bands at 1 k-point) to 34 s (bands at 320 k-points) on 16 vCPUs (AMD EPYC), summing to 2.4 min.", "BoltzTraP2, band interpolation and Boltzmann transport (14 atoms, 9 bands, 570 irreducible k-points): 16 s on 4 vCPUs (AMD EPYC).", "Together these used 39 vCPU-minutes."]}}